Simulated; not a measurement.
{"formula": "CdZn2Te3", "space_group": "Cc", "property": "large polarons", "method": {"name": "r²SCAN+rVV10, by Fröhlich's model and Feynman's solution of it, from the band masses, the Born charges and the vibrations at Γ, with the response to a field in r²SCAN", "program": "dft", "known_error": "In our tests on six simple semiconductors and halides, the electrons' coupling lay within 20% of the value that follows from measurements in five (listed by Devreese, arXiv:cond-mat/0004497) and was half of it in CuCl (whose measured phonon we took from memory), and holes, edges of d or f bands and compounds of Pb, Bi or Po weren't tested."}, "notes": ["Spin–orbit coupling is left out. Where an edge is made of the levels of Te, other than s levels, it can change that carrier's mass severalfold, and the other values change with the mass.", "Masses are in electron masses, at the polar phonons' energy from each band edge, and α is the Fröhlich coupling. The model leaves out short-range forces, which can trap a carrier whatever its α.", "The remaining notes are on the crystal's structure and ground state.", "The gap in r²SCAN+rVV10 is typically 20 to 30% too narrow, by our tests.", "With spin–orbit coupling a gap in r²SCAN+rVV10 is usually too narrow, so it needn't be nearer the real one than the gap without."], "structure": {"cell": {"a": 7.614, "b": 13.23, "c": 7.596, "beta": 109.18}, "sites": [["Cd", "4a", 0, 0.086, 0], ["Zn", "4a", 0.0006, 0.4169, 0.0019], ["Zn", "4a", 0.0008, 0.2542, 0.5026], ["Te", "4a", 0.1092, 0.4183, 0.3699], ["Te", "4a", 0.133, 0.2598, 0.8716], ["Te", "4a", 0.1357, 0.0927, 0.3904]], "relaxed_in": "r²SCAN+rVV10", "starting_structure": "a calculated one from the Alexandria database"}, "values": {"electron_frohlich_coupling": 0.261, "electron_polaron_binding_meV": 6.1, "electron_polaron_mass_m_e": 0.11, "hole_frohlich_coupling": 0.585, "hole_polaron_binding_meV": 14, "hole_polaron_mass_m_e": 0.57, "mean_longitudinal_polar_phonon_meV": 23}, "ground_state": {"method": "r²SCAN+rVV10", "program": "dft", "energy_above_hull_meV_per_atom": 5, "magnetic_order": "none"}, "notes_on_the_results": {"notes": ["ε∞ is 7.76 and ε₀ is 10.5, and 1/ε∞ − 1/ε₀, as a mean over directions, is 0.0334. The longitudinal polar modes that screen most lie between 19 and 25 meV.", "Electrons, at Γ: the conductivity mass is 0.11, and α uses ⟨√m⟩² = 0.10. Summed over the polar modes, α is 0.26, and with a mean phonon of 23 meV the length √(ħ/2mω) is 39.5 Å. The polaron is bound by 6.1 meV, and its mass is 0.11.", "Holes, at Γ: the conductivity mass is 0.52, and α uses ⟨√m⟩² = 0.52, over 3 bands. Summed over the polar modes, α is 0.59, and with a mean phonon of 23 meV the length √(ħ/2mω) is 17.7 Å. The polaron is bound by 13.8 meV, and its mass is 0.57. By direction and band, the masses run from about 0.089 to 2.5 or more, so one mass stands for them only roughly.", "Each band within 0.12 eV of an edge is calculated out to 0.4 Å⁻¹ from it, and interpolated smoothly between the calculated directions. The conductivity mass is from the carriers' mean squared speed in those bands, by Boltzmann's weights. Their kT is set to two fifths of the phonons' energy, so that a parabolic band's current would be carried at that energy.", "For the coupling and the range of masses, a band is taken as a parabola in each direction, which understates α and the polaron's mass where it flattens further out. Where it doesn't reach the phonons' energy, the parabola is fitted where it comes nearest to that, and is rough. In the coupling, a split-off band counts by its Boltzmann factor at 300 K, or is left out if it's over 0.04 eV away and flat in some direction. A polaron's mass is the conductivity mass times the factor that Feynman's whole solution gives for the ellipsoid that best fits its band."]}, "run_times": {"this_property": ["r²SCAN+rVV10 finite-difference Γ-point phonons with their ground state (12 atoms, 36 k-points): 2.6 min on 16 vCPUs (AMD EPYC).", "r²SCAN DFPT permittivity and Born charges with their ground state (12 atoms, 36 k-points, 135-point k-mesh for the density and further k-points of its own for the field's response): 4.3 min on 16 vCPUs (AMD EPYC).", "r²SCAN+rVV10 single point with band energies (12 atoms, 3×3×3 k-mesh, bands at 105 k-points): 27 s on 16 vCPUs (AMD EPYC).", "r²SCAN+rVV10 single point with band energies (12 atoms, 3×3×3 k-mesh, bands at 169 k-points): 2.9 min on 4 vCPUs (Intel Xeon).", "Together these used 2.2 vCPU-hours."]}}